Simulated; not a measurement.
{"formula": "MgZnS2", "space_group": "Pmn2_1", "property": "refractive index and optical absorption", "method": {"name": "r²SCAN by independent particles, moved to HSE06's gap, without excitons, local fields, phonons or spin–orbit coupling", "program": "dft", "known_error": "In our tests on 54 crystals with direct gaps over 1.2 eV, it missed the refractive index measured below the gap by 3% on average, while Abbe numbers were about a quarter too high, and absorption near the edge was often only half the measured."}, "notes": ["The onsets share the error of HSE06's gap. In our tests on 150 semiconductors to which it gave 1 to 4 eV, HSE06 missed the measured gap by 0.3 eV on average, and was up to about 1 eV too narrow in ionic ones.", "The remaining notes are on the crystal's structure and ground state.", "The gap in r²SCAN is typically 20 to 30% too narrow, by our tests."], "values": {"refractive_index_at_long_wavelengths": 2.12, "electronic_permittivity": 4.49, "refractive_index_at_589_nm": 2.19, "refractive_index_at_589_nm_by_polarisation": {"along a": 2.19, "along b": 2.18, "along c": 2.2}, "birefringence_at_long_wavelengths": 0.02, "birefringence_at_589_nm": 0.024, "abbe_number": 22, "onset_of_direct_absorption_at_1_per_μm_eV": 3.94, "onset_above_band_gap_eV": 0.04, "onset_of_direct_absorption_at_10_per_μm_eV": 4.83, "direct_absorption_at_589_nm_per_μm": 0, "efficiency_of_an_ideal_solar_cell_0.5_μm_thick_by_direct_absorption_percent": 0.1}, "structure": {"cell": {"a": 3.906, "b": 6.812, "c": 6.344}, "sites": [["Mg", "2a", 0, 0.0871, 0], ["Zn", "2a", 0, 0.4197, 0.4992], ["S", "2a", 0, 0.0943, 0.6158], ["S", "2a", 0, 0.427, 0.1282]], "relaxed_in": "r²SCAN", "starting_structure": "a calculated one from the Alexandria database"}, "ground_state": {"method": "r²SCAN", "program": "dft", "energy_above_hull_meV_per_atom": 26, "magnetic_order": "none"}, "notes_on_the_results": {"notes": ["Every transition is moved up by 0.58 eV, which makes the least direct gap 3.90 eV, as in HSE06. That is also its band gap.", "The transition across r²SCAN's least direct gap, at Γ, is allowed: its Kane energy 2|p|²/m is 7.73 eV, as a mean over polarisations (12 along a, 0.00 along b and 12 along c). That is summed over the 2 transitions within about 0.03 eV of the lowest. Another strong transition lies only 0.07 eV higher, and isn't counted.", "The polarisations' onsets lie close together: their spread, from where one reaches 1 per μm to where all do, is 0.07 eV.", "Up to 11 eV, the mean ε₂, smoothed, has peaks of 8.4 at 7.2 eV and 8.3 at 8.7 eV."]}, "run_times": {"this_property": ["HSE06 single point with band energies (8 atoms, 45 k-points, bands at 2 k-points): 11 s on 16 vCPUs (AMD EPYC).", "r²SCAN single point with independent-particle optics, 2 runs (8 atoms, 90 k-points): 15 s (1 k-point for the optics, 16 empty bands) and 2.4 min (33 empty bands) on 4 vCPUs (AMD EPYC).", "Together these used 14 vCPU-minutes."]}}